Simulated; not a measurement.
{"formula": "Nb5VSn2", "space_group": "P-4m2", "property": "Mössbauer parameters", "of": {"nucleus": "119Sn"}, "method": {"name": "r²SCAN", "program": "dft", "known_error": "In our tests its isomer shifts missed 27 measured ones by 0.12 mm/s on average, and its splittings were typically a quarter off, and too large for tin(II)."}, "notes": ["The parameters are for atoms at rest. Velocities are for the γ ray of 23.87 keV. The splitting has the sign of eQVzz, for the excited level's tabulated quadrupole moment Q of −132 mb (Stone, IAEA, INDC(NDS)-0833, 2021).", "The hyperfine field rests on the calculated magnetic order, leaves out its orbital and dipolar parts, and isn't given as a value. At Sb in Pd₂MnSb it was 15% too large (Phys. Rev. C 13, OSTI 7362589).", "The isomer shift is against CaSnO₃ or SnO₂, from the density at the nucleus by a straight line that is fitted to the measured shifts of 27 sites. How well it ranks similar crystals hasn't been tested.", "Spin–orbit coupling is left out, which can move the gradients at and beside Sn. In our tests it moved some heavy elements' by next to nothing, and Bi's in Bi₂Se₃ by over half.", "The gradients are those of the magnetic state, whose order, uneven filling of the orbitals or slight distortion can give a site a gradient or an asymmetry that the structure's symmetry forbids.", "The remaining notes are on the crystal's structure and ground state.", "r²SCAN can give a metal moments that are too large, or that the real one lacks, and can choose the wrong order."], "values": {"sites": {"Sn": {"isomer_shift_mm_per_s": 1.4, "quadrupole_splitting_mm_per_s": 0.18, "Vzz_1e21_V_per_m2": -2.18, "asymmetry": 0.31, "Vzz_axis": "at right angles to c", "contact_hyperfine_field_T": null}}}, "structure": {"cell": {"a": 5.251, "c": 5.297}, "sites": [["Nb", "1a", 0, 0, 0], ["Nb", "4k", 0.2478, 0.5, 0.2421], ["V", "1d", 0, 0, 0.5], ["Sn", "2g", 0, 0.5, 0.7424]], "relaxed_in": "r²SCAN", "starting_structure": "a calculated one from the Open Quantum Materials Database"}, "ground_state": {"method": "r²SCAN", "program": "dft", "energy_above_hull_meV_per_atom": 17, "magnetic_order": "antiferromagnetic"}, "notes_on_the_results": {"notes": ["At Sn the calculation gives a contact hyperfine field of zero.", "By Löwdin's projections, Sn's valence shell holds 1.21 s and 3.08 p electrons, of which the p orbital along the axis of Vzz holds 1.03 electrons, and the two across it 1.03 each on average. These counts move charge from anions to cations, so they compare only between sites with like neighbours, and to about 0.03 electron. In our tests an imbalance of under 0.2 electron followed the gradient poorly. In a few test crystals an s electron was worth about +3.6 mm/s of shift, and a p electron −0.4."]}, "run_times": {"this_property": ["r²SCAN single point with electric field gradients, 2 runs (16 atoms, spin-polarised): 38 s (300 k-points) and 72 s (648 k-points) on 16 vCPUs (AMD EPYC).", "r²SCAN single point (16 atoms, 300 k-points, spin-polarised): 49 s on 16 vCPUs (AMD EPYC).", "Together these used 42 vCPU-minutes."]}}